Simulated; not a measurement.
{"fragment": "TiCl3", "formula": "TiCl3", "face": "C54-TiSi₂(131)", "about": "Part of a network of reactions for the thermal atomic layer deposition of TiSi2 on itself. The slab was cut from the crystal at rev-vdW-DF2's lattice (a = 4.805, b = 8.267, c = 8.541 Å), and is 7.5 Å thick, with its lowest 50% of atoms held and Si and Ti outermost. In rev-vdW-DF2 its surface energy is 10% above that of the lowest face that was tried, (111), at chemical potentials midway between those of the film's equilibria with its two neighbouring solids. In rev-vdW-DF2's tests of this slab with Cl, CO and an adatom, a finer k-mesh than the energies' moved an energy of adsorption by up to 0.01 eV (0.8%), a wider cell (where the site was the same) by 0.008 eV (0.5%), and more held layers by 0.01 eV (0.7%), where the percentages are of those energies' mean size. By rev-vdW-DF2's static energies this ending would take up more Si even at the film's Si-poor limit, so a lone fragment here binds to a face that would probably be partly covered. The film is taken to be this form of the crystal, though it may grow in another, or be amorphous.", "method": "Plane-wave PAW DFT. rev-vdW-DF2 made the structures and vibrations, from starts that learned potentials proposed, and r²SCAN+rVV10, optB88-vdW and RPBE are single points on those structures. optB88-vdW is close kin to rev-vdW-DF2, so their agreement shows little, and RPBE has no dispersion, so it binds large fragments too weakly. A star marks what is adsorbed. Each fragment is alone in its cell on a clean face, where a film that grows is crowded and rough. Energies are electronic, with no zero-point energy unless they say so. The slab is Ti24Si48, with its lowest 36 atoms held, in a cell of 1.11 nm² by 25 Å, with a dipole correction. Its k-mesh is 2×2 shifted for structures and 3×3 shifted for energies, which are extrapolated from a Gaussian smearing of 0.2 eV. Each energy had a search for lower electronic states. rev-vdW-DF2's also tested for a magnet, and the other methods have spin only where it found one. Free molecules and solids were relaxed in rev-vdW-DF2 too, in cells and meshes of their own, and each method has one cutoff for them and the slab. Atoms count as bonded within 1.22 times the sum of their covalent radii plus 0.1 Å, and hollows of different stacking aren't told apart. Wavenumbers are with the slab held still, so by the reduced mass the stretch of a bond to one of its atoms is too low, by up to about half where that atom is much the lighter.", "search": "The learned potential PET-MAD relaxed 112 starts, which were made by docking it at random sites. It then tried 64 changes to the lowest. Another learned potential relaxed 144 more starts. DFT relaxed 3 of the proposed structures.", "known_errors": ["Against 9 binding energies of H, O and small molecules on Ru, Rh and Ir, derived from measurements, the mean absolute error was 0.33 eV (29% of the mean size) in rev-vdW-DF2, 0.49 (43%) in r²SCAN+rVV10, 0.33 (29%) in optB88-vdW and 0.29 (25%) in RPBE. In rev-vdW-DF2, all of them were too strong. RPBE's error is mostly that of NH₃ and two alkanes, which it binds too weakly or not at all. In rev-vdW-DF2, 7 differences between them of over 0.2 eV (0.61 on average) were 25% off, and 100% had the right sign. So rev-vdW-DF2 missed our pass mark (0.2 eV and 25%, with differences under 50% off and 85% right in sign). Trends between faces are barely tested. No measured case had a halogen, a precursor or a large ligand, or was on Mo or a compound.", "In all 26 whole reactions that were checked against tabulated enthalpies (of metal halides, carbonyls and RuO₄), all four methods put the way from the gaseous precursor to the film too far uphill, by a mean 1.6 to 1.9 eV a molecule (47% to 57% of the mean size). Their spread doesn't show this error, and how it's shared among the steps is unknown.", "A random 75 early fragments were searched again, about three times as hard and from another seed. In rev-vdW-DF2 that found a state over 0.1 eV lower (3% of a mean formation energy) in 6 of them, by at most 0.8 eV. The larger ones among them had had about 50 to 65 starts on PET-MAD, where later ones have 112."], "first_starts_that_became_something_else_on_PET-MAD": {"TiCl2* + Cl*": 4}, "adsorption_energy_eV": {"reaction": "TiCl3(g) → TiCl3*", "unpaired_electrons_in_the_gas": 1, "rev-vdW-DF2": -4.41, "r²SCAN+rVV10": -4.48, "optB88-vdW": -4.41, "RPBE": -3.15, "range": "1.33 eV, 32% of their mean size (0.07 eV without RPBE)", "signs": "agree"}, "formation_energy_eV": {"reaction": "Ti(solid) + 3 HCl(g) → TiCl3* + 1.5 H2(g)", "rev-vdW-DF2": -7.08, "r²SCAN+rVV10": -7.52, "optB88-vdW": -7.33, "RPBE": -5.98, "range": "1.54 eV, 22% of their mean size (0.44 eV without RPBE)", "signs": "agree"}, "desorption": {"about": "Whole, by detailed balance with an ideal gas, assuming that every collision sticks with no barrier, on 15 sites a nm². It may react sooner. The adsorbate's atoms vibrate harmonically on a rigid slab, with imaginary modes and those under 50 cm⁻¹ raised to that, which understates the entropy of what is loosely bound.", "°C": [200, 300, 400], "rev-vdW-DF2_zero_point_change_on_adsorbing_eV": 0.03, "free_energy_of_adsorption_at_10_Pa_eV": {"rev-vdW-DF2": [-3.01, -2.73, -2.46], "r²SCAN+rVV10": [-3.08, -2.8, -2.53], "optB88-vdW": [-3.01, -2.73, -2.46], "RPBE": [-1.75, -1.48, -1.2]}, "log10_rate_constant_per_s": {"rev-vdW-DF2": [-28.2, -20.2, -14.6], "r²SCAN+rVV10": [-29.0, -20.9, -15.2], "optB88-vdW": [-28.2, -20.2, -14.7], "RPBE": [-14.9, -9.2, -5.3], "range": [14.1, 11.7, 9.9], "range_without_RPBE": [0.8, 0.7, 0.6]}}, "in_rev-vdW-DF2": {"bonded": "Ti to 3 Si and 2 Ti; Cl to 1 Ti (×2)", "bonds_to_the_slab_Å": {"Ti1–Si(s)": [2.59, 2.77, 2.81], "Ti1–Ti(s)": [3.16, 3.16], "Cl2–Ti(s)": [2.38], "Cl3–Ti(s)": [2.4]}, "own_bonds_Å": {"Ti1–Cl2": 2.38, "Ti1–Cl3": 2.37, "Ti1–Cl4": 2.23}, "bader_charge_e": -0.28, "bader_charges_e": {"Ti1": 1.54, "Cl2": -0.63, "Cl3": -0.63, "Cl4": -0.56}, "work_function_eV": {"clean": 4.38, "with_it": 4.92}, "d_band_centre_of_the_bonded_atoms_when_clean_eV": 0.95, "largest_move_of_a_slab_atom_Å": 0.13, "wavenumbers_cm-1": "47 67 72 82 95 131 189 213 224 303 326 404", "poses_and_their_eV_above_it_on_the_structures_mesh": [["Ti to 3 Si and 2 Ti; Cl to 1 Ti (×2)", 0.0], ["Ti to 2 Si and 3 Ti; Cl to 1 Ti (×3)", 0.18], ["Ti to 2 Si and 3 Ti; Cl to 1 Ti (×2)", 0.31]], "structure_Å": "Ti1 0.00 0.00 1.74; Cl2 -0.78 -2.16 2.37; Cl3 2.22 0.46 2.41; Cl4 -1.24 1.22 3.12; Si(s) 1.04 -1.17 -0.59; Si(s) -1.65 0.01 -0.48; Si(s) -0.02 1.88 -0.05; Ti(s) 2.56 0.76 0.05; Ti(s) -1.07 -2.42 0.02"}, "run_times": ["a search for a fragment's poses with the learned potential PET-MAD (76 atoms): 240 s on 16 vCPUs (AMD EPYC).", "relaxations with a learned potential, and not DFT (76 atoms): 17 s on one shared H100.", "rev-vdW-DF2 relaxation of a slab, 4 runs (72 to 76 atoms): 31 to 207 s each on 16 vCPUs (AMD EPYC, Intel Xeon).", "rev-vdW-DF2 single point on a slab, with a search for lower electronic states, 3 runs (72 to 76 atoms): 14 to 621 s each on 16 vCPUs (AMD EPYC, Intel Xeon).", "r²SCAN+rVV10 single point on a slab, with a search for lower electronic states, 2 runs (72 to 76 atoms): 104 to 211 s each on 16 vCPUs (AMD EPYC).", "optB88-vdW single point on a slab, with a search for lower electronic states, 2 runs (72 to 76 atoms): 31 to 116 s each on 16 vCPUs (AMD EPYC, Intel Xeon).", "RPBE single point on a slab, with a search for lower electronic states, 2 runs (72 to 76 atoms): 40 to 45 s each on 16 vCPUs (AMD EPYC, Intel Xeon).", "rev-vdW-DF2 force constants of an adsorbate by finite differences in the DFT code (76 atoms): 587 s on 16 vCPUs (AMD EPYC)."]}